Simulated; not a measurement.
{"formula": "Bi12TiO20", "space_group": "I23", "property": "point defect", "of": {"defect": "Sn on Bi's site"}, "method": {"name": "r²SCAN supercell at one k-point, searched from several starting structures in PBEsol, relaxed in VASP, given its energies by single points in our DFT code, corrected for its size, and set against HSE06's band edges", "program": "VASP 6.6.1 for the supercells' structures, with our DFT code for their energies, our DFT code for the band edges and the permittivity, and pydefect 0.10.1 for the correction", "known_error": "Twenty donors' levels were 0.15 eV from measured ones on average, but the seven deeper than 0.1 eV were 0.4 off and the worst 1.4; formation energies were 0.5 eV off for Schottky and Frenkel pairs, nearly all in halides, and a like calculation of neutral oxygen vacancies was 0.8 eV off. All those tests but the oxygen vacancies' had VASP's energies for the supercells, and not our DFT code's. The cells weren't relaxed again in our DFT code, which would usually change the energies only slightly. A capture's relaxation and emission peak are more sensitive to that."}, "notes": ["Charges from +1 to −1 were calculated, in a supercell of 66 atoms whose images lie 10.2 Å apart. There, at one mean-value k-point, away from Γ, VASP relaxed ten defect structures with PBEsol, and then, with r²SCAN, the best at each charge that the defect held. A relaxation stops, often at its first step in the second functional, once it is predicted to gain under 4 meV more in the first or 8 meV in the second, and that gain is counted. One that runs out of steps may have up to 50 meV left. The size correction (after Kumagai and Oba) uses a static permittivity of 42.", "Only the nearest neighbours are listed, so longer bonds may be left out. In such a compound of Bi and Ti, HSE06's gap may be too wide as well as too narrow, and the levels' depths err with it. The edges' error also passes into the formation energies of charged states, and of those with a shallow or localised carrier.", "The remaining notes are on the crystal's structure and ground state.", "With spin–orbit coupling a gap in r²SCAN is usually too narrow, so it needn't be nearer the real one than the gap without."], "caution": "The crystal's structure or ground state is in some doubt; see the notes after the results.", "structure": {"cell": {"a": 10.216}, "sites": [["Bi", "24f", 0.0159, 0.1769, 0.3189], ["Ti", "2a", 0, 0, 0], ["O", "8c", 0.1932, 0.1932, 0.1932], ["O", "8c", 0.3967, 0.3967, 0.3967], ["O", "24f", 0.0125, 0.3667, 0.7479]], "relaxed_in": "r²SCAN", "starting_structure": "a calculated one from the Materials Project"}, "values": {"host_band_gap_eV": 3.53, "stable_charges": [1, -1], "transition_levels": [{"charges": "+1/-1", "above_valence_band_eV": 2.12, "below_conduction_band_eV": 1.4}], "formation_energy_with_fermi_level_at_valence_band_top_eV": {"+1": -0.65, "0": 1.81, "-1": 3.6}, "formation_energy_with_fermi_level_in_mid_gap_eV": 1.11, "growth_for_these_energies": {"favours_the_defect": "most", "chemical_potentials_from_elements_at_0_K_eV": {"Sn": -1.44, "Bi": 0.0}, "in_equilibrium_with": ["elemental Bi", "solid Bi₄Ti₃O₁₂ from the Materials Project", "solid Bi₂Sn₂O₇ from OQMD"]}, "capture_of_a_carrier": {"charge_before": -1, "captures": "hole", "zero_phonon_line_eV": 1.79, "relaxation_energy_eV": null, "mean_phonon_energy_meV": null, "huang_rhys_factor": null, "classical_barrier_to_nonradiative_capture_eV": null, "emission_peak_if_radiative_eV": null, "emission_width_at_300_K_eV": null}}, "ground_state": {"method": "r²SCAN", "program": "our DFT code", "energy_above_hull_meV_per_atom": 0, "magnetic_order": "none"}, "notes_on_the_results": {"notes": ["Aligned by the mean electrostatic potential, HSE06's valence-band top lies 0.49 eV below r²SCAN's, and its conduction-band bottom 0.21 eV above r²SCAN's, whose gap is 2.83 eV with the supercell's settings. These values leave out spin–orbit coupling, which narrows the ground state's gap by 0.29 eV. Unless it is said below, a deep level stays put while those edges move, so its depth changes by that edge's shift.", "The formation energies and levels are from single points in our DFT code with r²SCAN, at the same k-point, on the structures that VASP relaxed: the perfect cell's and the defect's at charges of +1, 0 and −1. The elements' energies are our DFT code's too, as the chemical potentials are. The structures, the spins, the orbitals that decide which states count and the relaxation that follows a capture are VASP's. So are r²SCAN's own gap and band edges above.", "The level (+1/−1) takes more than one electron at once (negative U), and there the charge 0 lies 0.34 eV higher.", "At a charge of −1, it has 3 O at 2.08 to 2.19 Å, where Bi had 3 O at 2.08 to 2.23 Å. At a charge of +1, it has 5 O at 1.97 to 2.15 Å, where Bi had 3 O at 2.08 to 2.23 Å, and lies 0.3 Å off the site, and one O atom has moved 0.9 Å towards the defect's site.", "At a charge of −1 the defect can capture a hole from the valence-band top, which frees 1.79 eV. The energy that the atoms then give to phonons is uncertain, since before they move the captured carrier may lie partly in a band, so it isn't given, and nor is what follows from it. Any error in HSE06's gap passes into these energies. This capture is at the level (0/−1), 1.79 eV above the valence-band top and 1.74 eV below the conduction-band bottom. That isn't among the levels above, since the state at a charge of 0 misses being stable by 0.34 eV where it comes nearest. In that state, with one unpaired electron and 41% of the atoms' spin on one Sn, it has 4 O at 2.00 to 2.32 Å, where Bi had 3 O at 2.08 to 2.23 Å.", "O₂ is taken as no richer than at 1000 K and 1 bar, and all else is at 0 K. With the Fermi level less than 0.65 eV above the valence-band top its energy is below zero, so it would form until it had pushed the Fermi level back.", "The remaining notes are on the crystal's structure and ground state.", "The ground state's band edges weren't searched for again with spin–orbit coupling, so its gap with that may be too wide.", "Without spin–orbit coupling, a wide gap in r²SCAN of an oxide of Bi is typically within about 10% of the measured edge of absorption."]}, "run_times": {"this_property": ["Our DFT code, r²SCAN single point (33 atoms, 5×5×5 k-mesh): 18 s on 16 vCPUs (AMD EPYC).", "Our DFT code, r²SCAN single point, 4 runs (66 atoms, 1 k-point): from 33 s (charged cell) to 2.4 min (spin-polarised) on 4 vCPUs (Intel Xeon), summing to 6.0 min.", "Our DFT code, HSE06 single point with band energies (33 atoms, 3×3×3 k-mesh, bands at 2 k-points): 2.4 min on 16 vCPUs (AMD EPYC).", "Our DFT code, r²SCAN single point with band energies (33 atoms, 32 k-points, bands at 4 k-points): 29 s on 4 vCPUs (AMD EPYC).", "Our DFT code, r²SCAN DFPT Γ-point phonons, permittivity and Born charges with their ground state (33 atoms, 3×3×3 k-mesh, further k-points of its own for the field's response): 3.2 min on 16 vCPUs (AMD EPYC).", "pydefect, finite-size charge corrections, 12 runs: 2 to 3 s each on 4 vCPUs (AMD EPYC), summing to 29 s.", "Its runs, timed or not, include those on the perfect crystal, and any on an element, but not those behind its hull of competing phases."]}}